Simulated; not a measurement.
{"what": "The least recoil energy that knocks F off a surface, as in sputtering and in the ion step of plasma atomic layer etching", "surface": "Si(100)-(2×1), with one H on each dimer atom, then modified (H replaced by F: 1 in the cell, or 0.8 per nm²)", "kick": "It's given to the F atom, along the outward normal.", "series": "Other records change the material, its ending, the modifier, its coverage, the kicked atoms or the angle.", "method": "Born–Oppenheimer molecular dynamics in plane-wave PAW DFT, with r²SCAN in VASP, a cutoff of 400 eV and no dipole correction. It has a shifted 2×2 mesh, Gaussian smearing of 0.08 eV, whose free energy it follows, and the PAW files F, H and Si.", "search": "The kicked atoms are given one common velocity, and the rest start still, at 0 K. Velocity Verlet moves them on VASP's forces, with no thermostat and a time step that keeps each move under about 0.1 Å. As bonds stretch, the electrons are solved again from spin-polarised starts, and a lower state is taken. A trial near the threshold then goes back to about where that state became the lower. The energy that it still gains is added to the outward motion of the kicked atoms and their ligands. A trial ends once the leading atom has turned back, or has come clear, with whatever it carries, by 2.5 Å more than the covalent radii's sum and at least 4 Å, or by 0.8 Å less once it's over the whole slab and pulled by under 0.2 eV/Å. One that does neither in 1.6 ps or 700 steps, or that nears the slab's next image, counts as not leaving. One that is clear counts as leaving if it has energy to spare. That is its kinetic energy along the normal, less the binding that remains and the numerical drift of the total energy, of which a hot molecule, or one with atoms that weren't kicked, is charged only its rise's share. The binding comes from the slab and the fragment calculated apart, each neutral and as it stands. Kicks are tried until one that takes it off and one that doesn't lie within 6%. That assumes that a stronger kick never does less, which can fail where the atom runs into others or can take them with it. Where that seemed likely, a weaker kick was tried too.", "limits": "This is one site and one direction, and counts only the first flight. What leaves is taken to be neutral, and the electrons stay in their lowest state that was found. Their total spin is free to change, which a real flight may be too quick for, and would then cost more. There are no vibrations, which would spread the threshold, and no spin–orbit coupling, which would lower it for a heavy open-shell atom. It isn't the ion energy at which sputtering begins, since an ion passes on only part of its energy, and that has to be turned outwards.", "check_against_measurements": "Three thresholds in r²SCAN were checked against electron-beam damage. A threshold's largest part is the energy to free an atom, which was checked by 24 elements' cohesive energies, without zero-point or spin–orbit terms. In r²SCAN those are a mean of 0.36 eV (6%) off, and the differences between elements 0.51 eV (25%), of which 94% have the right sign. The three thresholds meet the marks that were set beforehand, but those differences miss theirs, of 20%, so a comparison between elemental solids is rough. Its bonds to other elements weren't checked.", "slab": "FH₂₃Si₅₆, over 118 Å². The slab was cut from the bulk crystal, with 7 atomic layers and an H-capped back. The lowest 2 layers and their H are held. Of the surface before its modification: This is the flat monohydride, whereas a wafer that was last cleaned in HF is rougher and richer in H. The modified layer is the lowest, in r²SCAN+rVV10 in our DFT code, of those that learned potentials proposed after 4,471 trial structures. A plasma leaves a layer that is less ordered, and often thicker. Its lattice is r²SCAN+rVV10's, from our DFT code. Its free atoms were relaxed in r²SCAN in VASP, to a largest force of 0.02 eV/Å.", "threshold_in_r²SCAN": {"eV": 6.64, "between_eV": [6.413, 6.766], "found": "where the spare energy vanishes, by interpolation", "the_F_leaves_just_above_it_as": "F", "ratio_to_the_frozen_removal_energy": 1.14}, "the_kicked_atoms": {"about": "In r²SCAN, before the kick. Bonds are judged by distance, up to 1.25 times the covalent radii's sum, but none is counted between a compound's cations, and only one for an H on a non-metal. Bader's charges scatter by about 0.1 e between like atoms, and divide a bond between the host's own atoms unreliably.", "kicked_mass_Da": 19.0, "depth_of_the_F_under_the_highest_atom_Å": 0.0, "bonds_to_the_rest_Å": {"F–Si": [1.62]}, "Bader_charges_e": {"the_kicked_F": -0.86, "mean_of_the_atoms_that_hold_it": {"Si": 0.77}}, "the_slab's_gap_on_these_k_points_eV": 1.68}, "frozen_removal_energy": {"about": "The energy to take the kicked atoms far away with every atom frozen, theirs and the slab's, as single points on the r²SCAN structure. The slab and the free atoms are each neutral, and each the lowest that a few starting spins led to. The other methods start from r²SCAN's electronic states, and only rVV10 has long-range dispersion. Nothing relaxes, so it's more than a desorption energy.", "eV": {"r²SCAN": 5.82, "r²SCAN+rVV10": 5.85, "PBEsol": 6.19, "RPBE": 5.6, "HSE06": 5.72}, "the_methods": "agree that it costs energy", "spread_eV": 0.59, "spread_%_of_r²SCAN's": 10.1, "moments_in_r²SCAN_μB": {"free F": 1, "the slab that is left": 1.0}}, "trials_in_r²SCAN": [{"kick_eV": 6.413, "outcome": "F comes clear, but would fall back", "after_fs": 81, "steps_calculated": 58, "highest_rise_Å": 3.07, "kinetic_energy_along_the_normal_eV": 0.38, "binding_that_remains_eV": 0.64, "spare_eV": -0.29, "gained_by_changes_of_spin_state_eV": 0.02, "drift_of_the_total_energy_%_of_the_kick": 0.5}, {"kick_eV": 6.766, "outcome": "F leaves", "after_fs": 69, "steps_calculated": 50, "highest_rise_Å": 3.11, "kinetic_energy_along_the_normal_eV": 0.82, "binding_that_remains_eV": 0.62, "spare_eV": 0.17, "gained_by_changes_of_spin_state_eV": 0.03, "drift_of_the_total_energy_%_of_the_kick": 0.5}, {"kick_eV": 8.447, "outcome": "F leaves", "after_fs": 46, "steps_calculated": 35, "highest_rise_Å": 3.03, "kinetic_energy_along_the_normal_eV": 2.79, "binding_that_remains_eV": 0.62, "spare_eV": 2.12, "gained_by_changes_of_spin_state_eV": 0.04, "drift_of_the_total_energy_%_of_the_kick": 0.6}], "the_slowest_flight_that_left": {"about": "In r²SCAN, after the kick of 6.766 eV. The rise, the kinetic energy and the pull are along the normal, for the centre of mass of the kicked atoms with any ligands that hung on them, less any that have broken away. Their moment is that within the PAW spheres, which hold only part of it.", "columns": ["fs", "rise_Å", "kinetic_energy_eV", "the_cell's_potential_energy_eV", "pull_back_eV_per_Å", "moment_μB"], "rows": [[6.78, 0.53, 5.22, 1.53, 3.79, 0.0], [14.87, 1.06, 3.39, 3.15, 2.94, 0.0], [23.87, 1.54, 2.2, 4.23, 2.12, 0.0], [35.87, 2.04, 1.43, 5.06, 1.14, 0.43], [49.37, 2.52, 1.04, 5.51, 0.56, 0.51], [65.87, 3.02, 0.85, 5.6, 0.28, 0.54]], "hardest_pull_eV_per_Å": 3.82, "at_a_rise_of_Å": 0.45, "as_F_comes_clear": {"angle_from_the_normal_deg": 16, "kinetic_energy_of_its_sideways_motion_eV": 0.07, "kinetic_energy_of_the_slab_eV": 0.3, "largest_move_of_an_atom_of_the_slab_Å": 0.43}}, "least_energy_of_a_particle_that_could_give_the_kick": {"about": "By the kinematics of one elastic head-on collision, from the r²SCAN threshold. They hold only for one direct hit from behind the atom, as by an electron that has crossed a thin foil, and aren't thresholds for a plasma's ions.", "an_ion_eV": {"He": 11.5, "Ne": 6.64, "Ar": 7.6, "Kr": 11.0, "Xe": 15.0}, "an_electron_keV": 54.6}, "tests_of_the_method": {"The frozen removal energy in r²SCAN on a Γ-centred 3×3 mesh": {"eV": 5.82, "difference_eV": 0.0, "difference_%": 0.0}}, "structure": {"about": "In Å, with atoms counted from 0.", "cell": [[10.872, 0.0, 0.0], [0.0, 10.872, 0.0], [0.0, 0.0, 24.4]], "symbols": ["Si", "Si", "Si", "Si", "Si", "Si", "Si", "Si", "Si", "Si", "Si", "Si", "Si", "Si", "Si", "Si", "H", "H", "H", "H", "H", "H", "H", "H", "H", "H", "H", "H", "H", "H", "H", "H", "Si", "Si", "Si", "Si", "Si", "Si", "Si", "Si", "Si", "Si", "Si", "Si", "Si", "Si", "Si", "Si", "Si", "Si", "Si", "Si", "Si", "Si", "Si", "Si", "Si", "Si", "Si", "Si", "Si", "Si", "Si", "Si", "Si", "Si", "Si", "Si", "Si", "Si", "Si", "Si", "H", "H", "H", "H", "H", "H", "F", "H"], "positions": [[5.436, 5.436, 2.928], [8.154, 8.154, 2.928], [5.436, 0.0, 2.928], [8.154, 2.718, 2.928], [0.0, 5.436, 2.928], [2.718, 8.154, 2.928], [0.0, 0.0, 2.928], [2.718, 2.718, 2.928], [9.513, 6.795, 4.287], [1.359, 9.513, 4.287], [9.513, 1.359, 4.287], [1.359, 4.077, 4.287], [4.077, 6.795, 4.287], [6.795, 9.513, 4.287], [4.077, 1.359, 4.287], [6.795, 4.077, 4.287], [4.63, 4.63, 2.006], [6.242, 6.242, 2.006], [7.348, 7.348, 2.006], [8.959, 8.959, 2.006], [4.632, 10.068, 2.0], [6.239, 0.804, 2.0], [7.35, 1.914, 2.0], [8.957, 3.522, 2.0], [0.804, 6.239, 2.0], [10.068, 4.632, 2.0], [3.522, 8.957, 2.0], [1.914, 7.35, 2.0], [0.806, 0.806, 2.006], [10.066, 10.066, 2.006], [1.912, 1.912, 2.006], [3.524, 3.524, 2.006], [8.176, 5.413, 5.643], [0.022, 8.13, 5.643], [8.131, 0.021, 5.643], [10.848, 2.741, 5.643], [2.697, 5.458, 5.643], [5.411, 8.178, 5.643], [2.74, 10.849, 5.643], [5.459, 2.696, 5.643], [1.36, 6.795, 7.081], [4.075, 9.514, 7.085], [1.358, 1.36, 6.916], [4.08, 4.078, 6.919], [6.794, 6.796, 6.915], [9.512, 9.51, 6.919], [6.795, 1.358, 7.081], [9.512, 4.077, 7.083], [0.004, 5.435, 8.481], [2.713, 8.156, 8.484], [-0.002, 0.001, 8.232], [2.717, 2.72, 8.232], [5.436, 5.443, 8.236], [8.147, 8.154, 8.236], [5.433, 0.005, 8.484], [8.154, 2.714, 8.481], [4.148, 6.723, 9.726], [6.867, 9.442, 9.726], [3.997, 1.44, 9.725], [6.716, 4.145, 9.723], [9.445, 6.874, 9.722], [1.278, 9.593, 9.726], [9.59, 1.282, 9.726], [1.436, 4.0, 9.725], [3.223, 4.932, 10.945], [5.931, 7.659, 10.942], [2.208, 0.51, 10.944], [4.924, 3.228, 10.947], [7.636, 5.954, 10.913], [10.362, 8.666, 10.946], [8.658, 10.367, 10.945], [0.505, 2.213, 10.946], [5.573, 8.017, 12.345], [0.127, 2.592, 12.337], [-0.131, 8.285, 12.336], [8.28, 10.746, 12.337], [5.305, 2.849, 12.337], [2.587, 0.131, 12.336], [8.047, 5.544, 12.428], [2.844, 5.31, 12.337]], "held_atoms": [0, 1, 2, 3, 4, 5, 6, 7, 8, 9, 10, 11, 12, 13, 14, 15, 16, 17, 18, 19, 20, 21, 22, 23, 24, 25, 26, 27, 28, 29, 30, 31], "kicked_atoms": [78], "direction_of_the_kick": [0, 0, 1], "moves_of_over_0.2_Å_by_the_end_of_the_trial_at_6.766_eV": {"Si 59": [0.09, 0.07, 0.23], "Si 60": [-0.07, -0.09, 0.23], "Si 68": [0.02, -0.02, 0.42], "F 78": [-0.33, 0.35, 3.11]}}, "run_times": ["r²SCAN relaxation in VASP (80 atoms): 298 s on 32 vCPUs (Intel Xeon).", "single point in VASP (r²SCAN), 7 runs (79 to 80 atoms): 136 to 359 s each on 32 vCPUs (AMD EPYC, Intel Xeon).", "single points of a free atom or molecule in VASP, in several spin states (r²SCAN) (1 atoms): 45 s on 16 vCPUs (AMD EPYC).", "a leg of a r²SCAN trajectory in VASP, 4 runs (80 atoms): 3,939 to 4,900 s each on 32 vCPUs (AMD EPYC).", "single points in VASP (r²SCAN, r²SCAN+rVV10, PBEsol, RPBE), 2 runs (79 to 80 atoms): 210 to 294 s each on 32 vCPUs (AMD EPYC, Intel Xeon).", "single points of a free atom or molecule in VASP, in several spin states (r²SCAN, r²SCAN+rVV10, PBEsol, RPBE) (1 atoms): 59 s on 16 vCPUs (AMD EPYC).", "r²SCAN single point in VASP, with Bader's charges by critic2 (80 atoms): 106 s on 32 vCPUs (AMD EPYC).", "single points in VASP (r²SCAN, HSE06), 2 runs (79 to 80 atoms): 678 to 1,002 s each on 32 vCPUs (AMD EPYC).", "single points of a free atom or molecule in VASP, in several spin states (r²SCAN, HSE06) (1 atoms): 47 s on 16 vCPUs (AMD EPYC)."]}